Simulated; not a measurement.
{"formula": "Na3GdI6", "space_group": "C2", "property": "relaxed structure and formation energy", "method": {"name": "r²SCAN+rVV10", "program": "our DFT code"}, "notes": ["A learned potential took the relaxation's first steps, and DFT finished it. No distortion of lower symmetry was looked for, except any that an order of spins or orbitals brings, so the crystal may be unstable against one.", "The values with spin–orbit coupling rest on a further run, with no atom moved and the spins started along c. All the others leave it out. In our tests on six compounds, our DFT code and VASP differed by 0.01 eV per atom on average in the coupling's effect on the formation energy.", "The hull is built from a list of measured and predicted phases of these elements, in the same method. Most of those were relaxed by a learned potential and then loosely by DFT, which in a few left the potential's cell as it was.", "A label such as Na1 counts that element's sites, in the structure's order.", "The gap of a halide in r²SCAN+rVV10 is typically 25 to 35% too narrow, by our tests.", "With spin–orbit coupling a gap in r²SCAN+rVV10 is usually too narrow, so it needn't be nearer the real one than the gap without.", "r²SCAN+rVV10 can choose the wrong magnetic order, or give one to a crystal that really has none."], "caution": "Some of these results are doubtful; see the notes after them.", "values": {"formation_energy_eV_per_atom": -1.513, "energy_above_hull_meV_per_atom": 8, "cohesive_energy_eV_per_atom": 3.15, "band_gap_eV": 2.6, "gap_is_direct": false, "least_direct_gap_eV": 2.69, "density_g_per_cm3": 4.35, "volume_Å3_per_atom": 37.67, "magnetic_order": "ferromagnetic", "kind_of_order_is_decided_in_this_method": false, "net_moment_μB_per_formula_unit": 7.0, "formation_energy_with_spin_orbit_eV_per_atom": -1.497, "band_gap_with_spin_orbit_eV": 2.13, "dimensions_of_bonding": 3, "is_polar": true, "nearest_neighbours_Å": {"Gd–I": 3.06, "Na–I": 3.15}, "neighbours": {"Na1, Na2 and Na3": "6 I at 3.15 to 3.20 Å [NaI₆ octahedron]", "Gd": "6 I (4 at 3.06 and 2 at 3.07 Å) [GdI₆ octahedron]", "I1, I2 and I3": "1 Gd at 3.06 to 3.07 Å and 3 Na at 3.15 to 3.20 Å"}, "lowest_mixture_of_other_formulas": [{"formula": "NaI", "space_group": "Fm-3m", "share_of_atoms": 0.6, "formation_energy_eV_per_atom": -1.472, "structure_is_from": "the Materials Project"}, {"formula": "GdI3", "space_group": "R-3", "share_of_atoms": 0.4, "formation_energy_eV_per_atom": -1.594, "structure_is_by_analogy": true}], "energy_above_that_mixture_meV_per_atom": 8}, "structure": {"cell": {"a": 7.767, "b": 13.395, "c": 7.705, "beta": 110}, "sites": [["Na", "2a", 0, 0, 0], ["Na", "2a", 0, 0.3352, 0], ["Na", "2b", 0, 0.8376, 0.5], ["Gd", "2a", 0, 0.6669, 0], ["I", "4c", 0.2395, 0.6677, 0.7562], ["I", "4c", 0.2445, 0.8277, 0.2482], ["I", "4c", 0.2447, 0.5069, 0.2476]], "relaxed_in": "r²SCAN+rVV10", "before_relaxation": {"source": "a calculated one from the Materials Project", "space_group": "C2", "cell": {"a": 7.894, "b": 13.542, "c": 7.823, "beta": 109.92}, "sites": [["Na", "2a", 0, 0, 0], ["Na", "2a", 0, 0.334, 0], ["Na", "2b", 0, 0.8377, 0.5], ["Gd", "2a", 0, 0.6662, 0], ["I", "4c", 0.238, 0.6684, 0.761], ["I", "4c", 0.2393, 0.8264, 0.2441], ["I", "4c", 0.2424, 0.5063, 0.2419]]}}, "notes_on_the_results": {"notes": ["Another state ties with parallel spins, which are shown by convention.", "Through their 6 I, Na1 and Na2 each share edges with 5 Na and 3 Gd, and corners with 2 Na (Na–I–Na 176°). Through its 6 I, Na3 shares edges with 4 Na and 2 Gd, and corners with 4 Na (Na–I–Na 176°) and 2 Gd. Through its 6 I, Gd shares edges with 8 Na, and corners with 2 Na.", "The formation energy is relative to bcc Na, ferromagnetic hcp Gd and solid I₂.", "Another structure of this formula, one built by analogy in space group R-3, lies 19 meV per atom above the crystal.", "The magnetic order is undecided, since the lowest states are too close to rank with confidence. The spins lie 7.7 Å or more apart and hardly couple, so they would be paramagnetic at all but the lowest temperatures.", "The band gap runs from the top of the valence bands at Γ in the majority spin to the bottom of the conduction bands at the zone-boundary point k = (0.5, 0.5, −0.5) in the other. The least direct gap within one spin lies at Γ. Here k is in the reciprocal axes of the conventional cell."], "on_the_method": {"known_error": "On compounds with a large volume per atom in our tests, it missed measured formation enthalpies by 0.06 eV per atom and volumes by 1.7% on average. Its competing phases and elements may have used any of our builds. Put on one zero, their energies agreed within 0.13 meV per atom in nine of ten, but about one magnetic run in fifty ended in another state."}}, "run_times": {"relaxation_and_ground_state": ["Our DFT code, r²SCAN+rVV10 single point, 6 runs (10 atoms, spin-polarised): from 20 s (3×3×3 k-mesh, light settings) to 27 s (36 k-points, light settings) on 4 vCPUs, summing to 2.3 min.", "Our DFT code, r²SCAN+rVV10 single point, 5 runs (20 atoms, spin-polarised, light settings): from 8 s (12 k-points) to 18 s (18 k-points) on 16 vCPUs (Intel Xeon), summing to 62 s.", "Our DFT code, r²SCAN+rVV10 relaxation, 2 runs (10 atoms, spin-polarised): 46 s (3×3×3 k-mesh, 7 steps) and 1.9 min (5×5×5 k-mesh, 2 steps) on 4 vCPUs.", "Our DFT code, r²SCAN+rVV10 relaxation, 2 runs (spin-polarised, 2 steps): 43 s (10 atoms, 150 k-points) and 45 s (20 atoms, 75 k-points) on 16 vCPUs (Intel Xeon).", "Our DFT code, r²SCAN+rVV10 single point with band energies, 3 runs (10 atoms, spin-polarised): from 12 s (3×3×3 k-mesh, bands at 14 k-points) to 43 s (150 k-points, bands at 82 k-points) on 16 vCPUs, summing to 80 s.", "Our DFT code, r²SCAN+rVV10+SOC single point with band energies (10 atoms, 3×3×3 k-mesh, bands at 14 k-points): 40 s on 16 vCPUs (Intel Xeon).", "Our DFT code, r²SCAN+rVV10+SOC single point with band energies (10 atoms, 3×3×3 k-mesh, with a search for the band edges over many further k-points): 4 s on one H100 GPU.", "Together these used 92 vCPU-minutes and 4 s of an H100."]}}